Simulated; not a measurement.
{"formula": "Sr2Zn12Al5", "space_group": "R-3m", "property": "plasma frequency and Fermi velocity", "method": {"name": "r²SCAN", "program": "The DFT code and BoltzTraP2 26.3.1", "known_error": "In our tests on 28 metals, its plasma frequencies missed the measured ones by 13% in the median and were mostly too high, most of all in the magnets Fe and FeSn, at 1.7 and 2.6 times the measured."}, "notes": ["BoltzTraP2 interpolated the bands from 1353 irreducible k-points. The sums over the Fermi surface are at 300 K, without spin–orbit coupling. The plasma frequency is Drude's, unscreened. All electrons are taken to have one mean free path λ, which isn't calculated. Correlations that make electrons heavier are left out."], "structure": {"cell": {"a": 9.145, "c": 13.376}, "sites": [["Sr", "6c", 0, 0, 0.3375], ["Zn", "18f", 0.2916, 0, 0], ["Zn", "18h", 0.1643, 0.8357, 0.4891], ["Al", "6c", 0, 0, 0.0978], ["Al", "9d", 0.5, 0, 0.5]], "relaxed_in": "r²SCAN", "starting_structure": "a calculated one from the Alexandria database"}, "values": {"plasma_frequency_eV": 4.32, "rms_fermi_velocity_1e5_m_per_s": 7.09, "resistivity_times_mean_free_path_1e-16_ohm_m2": 20.4, "lowest_plasma_frequency_eV": 4.24, "highest_plasma_frequency_eV": 4.47, "resistivity_times_mean_free_path_along_best_axis_1e-16_ohm_m2": 20.3, "resistivity_times_mean_free_path_along_worst_axis_1e-16_ohm_m2": 20.5}, "ground_state": {"method": "r²SCAN", "program": "dft", "energy_above_hull_meV_per_atom": 45, "magnetic_order": "none"}, "notes_on_the_results": {"notes": ["The plasma frequency is 4.24 eV in the ab plane and 4.47 along c, with a root mean square of 4.32. On their own k-mesh, these sums have 0.24 states per eV and atom at the Fermi level.", "The resistivity times λ is 20.5 × 10⁻¹⁶ Ω m² in the ab plane and 20.3 along c, with a harmonic mean of 20.4."]}, "run_times": {"this_property": ["r²SCAN single point with band energies, 9 runs (19 atoms, 175 k-points): from 12 s (bands at 35 k-points) to 80 s (bands at 1,353 k-points) on 16 vCPUs (AMD EPYC), summing to 6.5 min.", "BoltzTraP2, band interpolation and Boltzmann transport, 5 runs (19 atoms, 6 bands): from 3 s (35 irreducible k-points) to 16 s (1,353 irreducible k-points) on 4 vCPUs (AMD EPYC), summing to 39 s.", "Together these used 1.8 vCPU-hours."]}}